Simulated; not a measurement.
{"formula": "LuTeBr", "space_group": "Pmmn", "property": "band gap", "method": {"name": "HSE06, without phonons or spin–orbit coupling, but for the values that name the coupling", "program": "dft", "known_error": "In our tests on 150 semiconductors to which it gave 1 to 4 eV, HSE06 missed the measured gap by 0.3 eV on average, and was up to about 1 eV too narrow in ionic ones."}, "notes": ["The change that spin–orbit coupling makes to the gap is from HSE06 made self-consistent with it.", "In our tests on 16 gaps under 4 eV, HSE06 with the coupling was 0.2 eV narrower than measured on average, and it can be 1 eV narrower in an ionic crystal.", "Coordinates of k are in the reciprocal axes of the conventional cell."], "values": {"band_gap_eV": 1.89, "gap_type": "indirect", "valence_top_at": "zone-boundary point k = (0, 0, 0.5)", "conduction_bottom_at": "zone-boundary point k = (0.5, 0, 0)", "least_direct_gap_eV": 2.02, "least_direct_gap_at": "Γ", "band_gap_with_spin_orbit_eV": 1.78, "least_direct_gap_with_spin_orbit_eV": 1.89}, "structure": {"origin_choice": 2, "cell": {"a": 4.104, "b": 5.966, "c": 8.049}, "sites": [["Lu", "2a", 0.25, 0.25, 0.1453], ["Te", "2b", 0.25, 0.75, 0.1291], ["Br", "2b", 0.25, 0.75, 0.626]], "relaxed_in": "r²SCAN+rVV10", "starting_structure": "a calculated one from the Alexandria database"}, "ground_state": {"method": "r²SCAN+rVV10", "program": "dft", "energy_above_hull_meV_per_atom": 22, "band_gap_eV": 1.5, "band_gap_with_spin_orbit_eV": 1.4, "magnetic_order": "none"}, "run_times": {"this_property": ["HSE06 single point with band energies, 2 runs (6 atoms): 7 s (16 k-points, bands at 1 k-point) and 20 s (108 k-points, bands at 2 k-points) on 16 vCPUs (AMD EPYC).", "HSE06+SOC single point with band energies (6 atoms, 16 k-points, bands at 1 k-point): 32 s on 16 vCPUs (AMD EPYC).", "Together these used 16 vCPU-minutes."]}}